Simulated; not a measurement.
{"formula": "KBiBeF6", "space_group": "P2_1/m", "property": "Bader charges", "method": {"name": "r²SCAN, with Bader's analysis of the density", "program": "our DFT code", "known_error": "In our tests on over 100 crystals, our DFT code's and VASP's mean charges of an element differed by 0.01 e in the median, and by about 0.3 e at most, in perchlorates, where our DFT code's match a calculation with all the electrons."}, "notes": ["Sites are numbered by element in the order of the structure's list, and are given only where an element's atoms differ by 0.05 e or more.", "A Bader charge is not an oxidation state: in a salt it's usually smaller, and in an alloy it also counts how the atoms share the space.", "Our own script averages the atoms' charges, and gives any maximum of the density on a bond between two like atoms of a non-metal or metalloid to those atoms.", "The values leave out spin–orbit coupling.", "The remaining notes are on the crystal's structure and ground state.", "Without spin–orbit coupling, the gap in r²SCAN of a compound of Pb, Bi or Po can be far wider than the real one, as it is in PbTe and Bi₂Te₃.", "With spin–orbit coupling a gap in r²SCAN is usually too narrow, so it needn't be nearer the real one than the gap without."], "values": {"mean_charges_e": {"K": 0.92, "Bi": 2.31, "Be": 1.78, "F": -0.83}, "charges_of_unlike_sites_e": {"F1": -0.85, "F2": -0.87, "F3": -0.86, "F4": -0.79}, "mean_basin_volumes_Å3": {"K": 19.4, "Bi": 15.8, "Be": 1.3, "F": 14.7}}, "structure": {"cell": {"a": 6.366, "b": 6.04, "c": 7.019, "beta": 112.47}, "sites": [["K", "2e", 0.0643, 0.25, 0.2053], ["Bi", "2e", 0.3871, 0.25, 0.8162], ["Be", "2e", 0.7623, 0.25, 0.5331], ["F", "2e", 0.5327, 0.25, 0.5598], ["F", "2e", 0.9665, 0.25, 0.7429], ["F", "4f", 0.2224, 0.5446, 0.5942], ["F", "4f", 0.3147, 0.5057, 0.045]], "relaxed_in": "r²SCAN", "starting_structure": "a guess, made by putting other elements into another crystal's structure, and relaxing or resizing it with learned potentials"}, "ground_state": {"method": "r²SCAN", "program": "our DFT code", "energy_above_hull_meV_per_atom": 0, "magnetic_order": "none"}, "run_times": {"this_property": ["Our DFT code, r²SCAN single point with Bader charges (18 atoms, 150 k-points): 10 s on 16 vCPUs (Intel Xeon)."]}}